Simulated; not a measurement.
{"formula": "AgInO2", "space_group": "R-3m", "property": "an insulator's quasiparticle gap, as photoemission measures it", "method": {"name": "a repeat of G₀W₀, starting from the crystal as relaxed in r²SCAN", "program": "VASP 6.6.1", "settings": {"start": "r²SCAN"}, "as_run": ["G₀W₀ was repeated only on a coarser k-mesh and with the smaller bases, with no estimate of the repeat's own error. The corrections for finer meshes and for the largest basis are our DFT code's in both results, and are unchecked."], "by_quantity": ["band gap, least direct gap: G₀W₀ from r²SCAN"], "the_first_calculation_in_general": "One step of many-body perturbation theory corrects a starting functional's band edges for screened exchange and correlation. Excitons, phonons and spin–orbit coupling, which usually lower absorption edges, are left out. Started from r²SCAN it averaged 0.1 eV above 24 simple solids' measured gaps, and started from HSE06 0.3, scattering by 0.2. From r²SCAN, shallow filled d levels left gaps too narrow, by 1.4 eV in CuCl and 0.5 in ZnO, probably partly because our basis is incomplete. Our DFT code calculates the quasiparticle levels. Our own scripts extrapolate them in plane waves and k-points, interpolate the corrections onto the crystal's denser bands, and for heavy atoms may estimate spin–orbit coupling from its effect in r²SCAN."}, "notes": ["VASP repeated G₀W₀ from r²SCAN on the ground state's structure, with its own PAW files, on 16 k-points. VASP also repeated the runs that extrapolate the basis, up to a cutoff of 260 eV in the screening, on a coarse mesh. The corrections for finer meshes and higher cutoffs are our DFT code's."], "caution": "Some of these results are doubtful; see the notes after them.", "structure": {"cell": {"a": 3.284, "c": 18.951}, "sites": [["Ag", "3a", 0, 0, 0], ["In", "3b", 0, 0, 0.5], ["O", "6c", 0, 0, 0.11]], "relaxed_in": "r²SCAN", "starting_structure": "a measured one from the Crystallography Open Database"}, "values": {"band_gap_by_G₀W₀_from_r²SCAN_in_eV": 1.9, "least_direct_gap_by_G₀W₀_from_r²SCAN_in_eV": 2.77, "excess_of_the_least_direct_gap_over_the_band_gap_by_G₀W₀_from_r²SCAN_in_eV": 0.87}, "notes_on_the_results": {"notes": ["Band gap by G₀W₀: 1.90 eV with VASP's runs in place of those of our DFT code, against 1.84 from our DFT code alone. The least direct gap is 2.77 eV, against 2.73.", "G₀W₀ was repeated only on a coarser k-mesh and with the smaller bases, with no estimate of the repeat's own error. The corrections for finer meshes and for the largest basis are our DFT code's in both results, and are unchecked."]}, "run_times": {"this_calculation": ["VASP, G₀W₀@r²SCAN quasiparticle energies with their ground state, 3 runs (4 atoms, 16 k-points): from 39 s (160 bands, 100 eV screening cutoff) to 2.0 min (592 bands, 260 eV screening cutoff) on 16 vCPUs, summing to 4.2 min."]}}